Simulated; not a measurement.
{"formula": "C5H9NO3S", "space_group": "P-1", "property": "effective masses", "method": {"name": "r²SCAN+rVV10 without spin–orbit coupling or phonons, as the bare bands' conductivity masses, averaged over each edge's carriers at 300 K", "program": "The DFT code and BoltzTraP2 26.3.1"}, "notes": ["A carrier's mass is the harmonic mean over directions.", "The distance to the next band is the least at one k-point, among the states within 0.1 eV of the edge.", "A density-of-states mass gives the effective density of states at 300 K, and can lie under the conductivity mass where a band isn't parabolic.", "Coordinates of k are in the reciprocal axes of the conventional cell.", "The remaining notes are on the crystal's structure and ground state.", "In a crystal of molecules, the gap in r²SCAN+rVV10 was typically 35 to 45% narrower than by G₀W₀ in our tests."], "caution": "The crystal's structure or ground state is in some doubt; see the notes after the results.", "structure": {"cell": {"a": 5.146, "b": 7.613, "c": 9.454, "alpha": 90.3, "beta": 103.07, "gamma": 99.71}, "sites": [["C", "2i", 0.0046, 0.2834, 0.3867], ["C", "2i", 0.0992, 0.7803, 0.9526], ["C", "2i", 0.2652, 0.8205, 0.69], ["C", "2i", 0.316, 0.3211, 0.77], ["C", "2i", 0.3191, 0.348, 0.613], ["H", "2i", 0.0425, 0.1355, 0.0992], ["H", "2i", 0, 0.3584, 0.0582], ["H", "2i", 0.1786, 0.8241, 0.0666], ["H", "2i", 0.1408, 0.3663, 0.7954], ["H", "2i", 0.2855, 0.9478, 0.409], ["H", "2i", 0.3121, 0.1813, 0.7963], ["H", "2i", 0.3246, 0.487, 0.5851], ["H", "2i", 0.4902, 0.3032, 0.5826], ["H", "2i", 0.4986, 0.401, 0.8375], ["O", "2i", 0.0711, 0.2426, 0.5258], ["O", "2i", 0.1389, 0.3947, 0.3295], ["O", "2i", 0.3423, 0.0093, 0.3261], ["N", "2i", 0.4042, 0.9035, 0.6057], ["S", "2i", 0.3946, 0.8137, 0.8761]], "relaxed_in": "r²SCAN+rVV10", "starting_structure": "a measured one from the Crystallography Open Database"}, "values": {"electron_mass_mₑ": 5.0, "electron_masses_by_direction_mₑ": {"at 27° from [1−10]": 3.5, "at 8° from [111]": 4.3, "at 15° from [11−1]": 12}, "electron_density_of_states_mass_mₑ": 5.8, "effective_density_of_conduction_states_at_300_K_per_cm3": 3.5e+20, "conduction_bottom_at": "zone-boundary point k = (0.5, 0, −0.5)", "distance_to_the_next_conduction_band_eV": 0.0, "hole_mass_mₑ": 11, "hole_masses_by_direction_mₑ": {"normal to the ac plane": 8.2, "at 19° from a": 9.3, "at 19° from the normal to the ab plane": 20}, "hole_density_of_states_mass_mₑ": 7.5, "effective_density_of_valence_states_at_300_K_per_cm3": 5.2e+20, "valence_top_at": "Γ", "distance_to_the_next_valence_band_eV": 0.22}, "ground_state": {"method": "r²SCAN+rVV10", "program": "dft", "energy_above_hull_meV_per_atom": 286, "magnetic_order": "none"}, "notes_on_the_results": {"notes": ["The remaining notes are on the crystal's structure and ground state.", "The crystal's relaxation moved far from the starting structure.", "Its volume ends 10% smaller and its cell's b ends 8% shorter than in the measured structure from which it began. The calculation leaves out thermal and zero-point expansion.", "Another structure of this formula, a measured one (COD 7210398) in space group P1, made of separate C₅H₉O₃NS molecules whose atoms are bonded differently, lies 152 meV per atom below the crystal."], "on_the_method": {"known_error": "We have no test on crystals of molecules or on bands as narrow as its electrons' and holes', whose masses depend strongly on the functional, and whose real carriers often hop as small polarons."}}, "run_times": {"this_property": ["r²SCAN+rVV10 single point with band energies, 5 runs (38 atoms, 32 k-points): from 7 s (bands at 60 k-points) to 26 s (bands at 320 k-points) on 16 vCPUs (AMD EPYC), summing to 84 s.", "BoltzTraP2, band interpolation and Boltzmann transport (38 atoms, 4 bands, 406 irreducible k-points): 4 s on 4 vCPUs (AMD EPYC).", "Together these used 23 vCPU-minutes."]}}